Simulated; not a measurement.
{"series": "Ru through openings in monolayer GaSe", "what_changes": "the opening", "about": "These values are gathered from the members' own records, and the series may have further members that aren't given here. A pair of members is compared in the methods that have both. The methods disagree on it if two put it in opposite orders, each by more than any stated margin, and it's otherwise too close to tell if one is within that margin. Signs are counted likewise. A percentage is null where the mean size is within the margin. Agreement between methods doesn't show that they're right.", "quantities": [{"quantity": "the barrier for one neutral atom to pass through, from where it lands on the upper face (0 where it falls into the opening; a low one can hide a deep trap, as it leaves out the energy to get away), in eV", "methods_and_checks": ["Plane-wave PAW DFT in our DFT code, on a neutral, free-standing sheet. r²SCAN+rVV10 (in TaS₂ and NbS₂, rev-vdW-DF2) relaxed the minima and paths, which the learned potential PET-MAD-S 1.6 proposed, and the other functionals are single points at its structures. The barriers are unchecked, as we found no measured one for a metal's passage through a known opening. Against related measurements, mostly on supported sheets or bulk crystals, r²SCAN+rVV10 missed two of our marks. Taking a top under the free atom's energy plus 0.3 eV as passable, it gave 4 of 5 reported outcomes (3 of them inferred with DFT's help), but not the only one that was blocked, Au at bilayer silica. For K on graphene it gave a binding 46% (0.46 eV) stronger, and a height just over 7% lower, than those on graphite, against marks of 25% and 7%. It met our marks on 6 bond lengths in graphene's holes (1.2% off on average; 4 are EXAFS fits of N-doped carbon powders) and on adatoms' sites and magnetism (5 of 6 right, but not Co's site). The search can miss a lower path or minimum. A second one, with other random starts and twice the effort, moved 5 of 58 random cases' barriers by over 0.1 eV: one down by 0.4 eV (53%), and four up by 8 to 14%. Another learned potential led DFT to a barrier over 0.1 eV lower in 2 of 27 (by 4 to 5%), and to such a deeper minimum in 1 of 28 (by 7% of its binding). Cells about twice as large moved 10 barriers by 0.05 eV on average (1.5% of their mean, but 45% of the smallest), and their binding energies by up to 7%, though the cases that depend most on the k-mesh weren't among them. In 4 cases VASP, on the same structures, differed by up to 0.02 eV in the barrier (at most 8%) and up to 0.13 eV in the binding energy (29% of that one)."], "members": [{"member": "no defect", "note": "A trap lies on the path, out of which the atom has to climb about 2.7 eV in r²SCAN+rVV10, more than the barrier from above.", "r²SCAN+rVV10": 0.11, "HSE06+rVV10": 0.09, "rev-vdW-DF2": 0.19, "RPBE": 0.2}, {"member": "one Se vacancy in the upper face", "note": "A trap lies on the path, out of which the atom has to climb about 5.4 eV in r²SCAN+rVV10, more than the barrier from above. On the way from below the atom meets a trap, out of which it has to climb about 2.3 eV in r²SCAN+rVV10, more than the barrier from that side. The highest hop stays outside the sheet, on one face, so the crossing itself is easier than the barrier. In r²SCAN+rVV10 the cell's moment is 2 μB at the upper landing and 4 at the top, so the barrier assumes that the spin changes freely on the way. In r²SCAN+rVV10 the opening holds the atom 5.7 eV more tightly than the perfect sheet does, so getting away costs more than passing.", "r²SCAN+rVV10": 3.0, "HSE06+rVV10": 2.78, "rev-vdW-DF2": 2.74, "RPBE": 2.67}], "agreement": {"margin": 0.1, "all methods": {"on_each_member's_sign": {"agree": 1, "disagree": 0, "too_close_to_tell": 1}, "on_each_pair's_order": {"agree": 1, "disagree": 0}}, "HSE06+rVV10 against r²SCAN+rVV10": {"on_each_member's_sign": {"agree": 1, "disagree": 0, "too_close_to_tell": 1}, "on_each_pair's_order": {"agree": 1, "disagree": 0}, "mean_difference": -0.12, "mean_absolute_difference_as_percent_of_the_mean_size": 7.7, "mean_absolute_difference_in_changes_between_members_as_percent_of_their_mean_size": 6.9}, "rev-vdW-DF2 against r²SCAN+rVV10": {"on_each_member's_sign": {"agree": 2, "disagree": 0}, "on_each_pair's_order": {"agree": 1, "disagree": 0}, "mean_difference": -0.09, "mean_absolute_difference_as_percent_of_the_mean_size": 10.9, "mean_absolute_difference_in_changes_between_members_as_percent_of_their_mean_size": 11.8}, "RPBE against r²SCAN+rVV10": {"on_each_member's_sign": {"agree": 2, "disagree": 0}, "on_each_pair's_order": {"agree": 1, "disagree": 0}, "mean_difference": -0.12, "mean_absolute_difference_as_percent_of_the_mean_size": 13.5, "mean_absolute_difference_in_changes_between_members_as_percent_of_their_mean_size": 14.5}}}, {"quantity": "the atom's binding energy in the deepest minimum that was found at the opening with the sheet's atoms in their places, from the free atom (positive where it binds), in eV", "methods_and_checks": ["Plane-wave PAW DFT in our DFT code, on a neutral, free-standing sheet. r²SCAN+rVV10 (in TaS₂ and NbS₂, rev-vdW-DF2) relaxed the minima and paths, which the learned potential PET-MAD-S 1.6 proposed, and the other functionals are single points at its structures. The barriers are unchecked, as we found no measured one for a metal's passage through a known opening. Against related measurements, mostly on supported sheets or bulk crystals, r²SCAN+rVV10 missed two of our marks. Taking a top under the free atom's energy plus 0.3 eV as passable, it gave 4 of 5 reported outcomes (3 of them inferred with DFT's help), but not the only one that was blocked, Au at bilayer silica. For K on graphene it gave a binding 46% (0.46 eV) stronger, and a height just over 7% lower, than those on graphite, against marks of 25% and 7%. It met our marks on 6 bond lengths in graphene's holes (1.2% off on average; 4 are EXAFS fits of N-doped carbon powders) and on adatoms' sites and magnetism (5 of 6 right, but not Co's site). The search can miss a lower path or minimum. A second one, with other random starts and twice the effort, moved 5 of 58 random cases' barriers by over 0.1 eV: one down by 0.4 eV (53%), and four up by 8 to 14%. Another learned potential led DFT to a barrier over 0.1 eV lower in 2 of 27 (by 4 to 5%), and to such a deeper minimum in 1 of 28 (by 7% of its binding). Cells about twice as large moved 10 barriers by 0.05 eV on average (1.5% of their mean, but 45% of the smallest), and their binding energies by up to 7%, though the cases that depend most on the k-mesh weren't among them. In 4 cases VASP, on the same structures, differed by up to 0.02 eV in the barrier (at most 8%) and up to 0.13 eV in the binding energy (29% of that one)."], "members": [{"member": "no defect", "r²SCAN+rVV10": 5.05, "HSE06+rVV10": 4.88, "rev-vdW-DF2": 5.44, "RPBE": 4.36}, {"member": "one Se vacancy in the upper face", "r²SCAN+rVV10": 7.06, "HSE06+rVV10": 6.82, "rev-vdW-DF2": 7.22, "RPBE": 6.14}], "agreement": {"margin": 0.1, "all methods": {"on_each_member's_sign": {"agree": 2, "disagree": 0}, "on_each_pair's_order": {"agree": 1, "disagree": 0}}, "HSE06+rVV10 against r²SCAN+rVV10": {"on_each_member's_sign": {"agree": 2, "disagree": 0}, "on_each_pair's_order": {"agree": 1, "disagree": 0}, "mean_difference": -0.205, "mean_absolute_difference_as_percent_of_the_mean_size": 3.4, "mean_absolute_difference_in_changes_between_members_as_percent_of_their_mean_size": 3.5}, "rev-vdW-DF2 against r²SCAN+rVV10": {"on_each_member's_sign": {"agree": 2, "disagree": 0}, "on_each_pair's_order": {"agree": 1, "disagree": 0}, "mean_difference": 0.275, "mean_absolute_difference_as_percent_of_the_mean_size": 4.5, "mean_absolute_difference_in_changes_between_members_as_percent_of_their_mean_size": 11.4}, "RPBE against r²SCAN+rVV10": {"on_each_member's_sign": {"agree": 2, "disagree": 0}, "on_each_pair's_order": {"agree": 1, "disagree": 0}, "mean_difference": -0.805, "mean_absolute_difference_as_percent_of_the_mean_size": 13.3, "mean_absolute_difference_in_changes_between_members_as_percent_of_their_mean_size": 11.4}}}]}